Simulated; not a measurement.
{"formula": "Cs3PaF8", "space_group": "I4/mmm", "property": "spin–orbit splittings at the band edges", "method": {"name": "r²SCAN with spin–orbit coupling", "program": "dft", "known_error": "In our tests on 11 semiconductors with no atom heavier than tellurium, r²SCAN's split-off energies were typically 5% under the measured ones (in Carrier and Wei, arXiv:cond-mat/0403409), while its gaps are usually too narrow, and its spin splittings have had only one test against measurement (Sakano et al., arXiv:1205.3005)."}, "notes": ["The bands, and so the gap, were made self-consistent with spin–orbit coupling, with no atom moved.", "The crystal has an inversion, which with time reversal keeps every level twofold, so no band's spins are split.", "Coordinates of k are in the reciprocal axes of the conventional cell.", "The remaining notes are on the crystal's structure and ground state.", "Few compounds of Pa have been made, so a missing competing phase is likelier than usual.", "Where empty 5f levels set the gap, that in r²SCAN can be far narrower than a hybrid functional's, and we haven't tested it against measurement.", "With spin–orbit coupling a gap in r²SCAN is usually too narrow, so it needn't be nearer the real one than the gap without."], "structure": {"cell": {"a": 6.481, "c": 12.723}, "sites": [["Cs", "2a", 0, 0, 0], ["Cs", "4d", 0, 0.5, 0.25], ["Pa", "2b", 0, 0, 0.5], ["F", "16m", 0.1975, 0.1975, 0.3993]], "relaxed_in": "r²SCAN", "starting_structure": "a calculated one from the Alexandria database"}, "values": {"r²SCAN_gap_without_the_coupling_eV": 5.09, "r²SCAN_gap_with_the_coupling_eV": 4.85, "valence_top_at": "zone-boundary point k = (0.5, 0.5, 0)", "conduction_bottom_at": "zone-boundary point k = (0.5, 0, 0.5)", "valence_spin_splitting_meV": 0, "valence_spin_splitting_coefficient_α_eV_Å": 0, "conduction_spin_splitting_meV": 0, "conduction_spin_splitting_coefficient_α_eV_Å": 0}, "ground_state": {"method": "r²SCAN", "program": "dft", "energy_above_hull_meV_per_atom": 0, "magnetic_order": "none"}, "notes_on_the_results": {"notes": ["Without the coupling, neither edge is a threefold level that lies clear of the other bands, so no split-off energy is given."]}, "run_times": {"this_property": ["r²SCAN+SOC single point with band energies (12 atoms, 32 k-points, with a search for the band edges over many further k-points): 15 s on 16 vCPUs (Intel Xeon)."]}}